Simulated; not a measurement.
{"formula": "IrSnP", "space_group": "P2_1/c", "property": "plasma frequency and Fermi velocity", "method": {"name": "r²SCAN", "program": "The DFT code and BoltzTraP2 26.3.1", "known_error": "In our tests on 28 metals, its plasma frequencies missed the measured ones by 13% in the median and were mostly too high, most of all in the magnets Fe and FeSn, at 1.7 and 2.6 times the measured."}, "notes": ["BoltzTraP2 interpolated the bands from 709 irreducible k-points. The sums over the Fermi surface are at 300 K, without spin–orbit coupling. The plasma frequency is Drude's, unscreened. All electrons are taken to have one mean free path λ, which isn't calculated. Correlations that make electrons heavier are left out."], "structure": {"cell": {"a": 6.252, "b": 6.162, "c": 6.329, "beta": 110.45}, "sites": [["Ir", "4e", 0.1956, 0.0274, 0.194], ["Sn", "4e", 0.3509, 0.6254, 0.1278], ["P", "4e", 0.1472, 0.1371, 0.8318]], "relaxed_in": "r²SCAN", "starting_structure": "a calculated one from the Alexandria database"}, "values": {"plasma_frequency_eV": 3.1, "rms_fermi_velocity_1e5_m_per_s": 4.92, "resistivity_times_mean_free_path_1e-16_ohm_m2": 28.1, "lowest_plasma_frequency_eV": 2.43, "highest_plasma_frequency_eV": 3.66, "resistivity_times_mean_free_path_along_best_axis_1e-16_ohm_m2": 20.1, "resistivity_times_mean_free_path_along_worst_axis_1e-16_ohm_m2": 45.9}, "ground_state": {"method": "r²SCAN", "program": "dft", "energy_above_hull_meV_per_atom": 83, "magnetic_order": "none"}, "notes_on_the_results": {"notes": ["The plasma frequency is 3.66 eV along b, 3.08 at 13° from a and 2.43 at 13° from the normal to the ab plane, with a root mean square of 3.10. On their own k-mesh, these sums have 0.29 states per eV and atom at the Fermi level.", "The resistivity times λ is 20.1 × 10⁻¹⁶ Ω m² along b, 28.3 at 8° from a and 45.9 at 8° from the normal to the ab plane, with a harmonic mean of 28.1."]}, "run_times": {"this_property": ["r²SCAN single point with band energies, 5 runs (12 atoms, 192 k-points): from 11 s (bands at 108 k-points) to 32 s (bands at 275 k-points) on 16 vCPUs, summing to 98 s.", "BoltzTraP2, band interpolation and Boltzmann transport, 3 runs (12 atoms): from 3 s (4 bands, 108 irreducible k-points) to 4 s (5 bands, 709 irreducible k-points) on 4 vCPUs (Intel Xeon), summing to 10 s.", "Together these used 27 vCPU-minutes."]}}